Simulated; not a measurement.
{"formula": "Mn4O7F", "space_group": "P1", "property": "orbital make-up of the electronic states", "method": {"name": "r²SCAN+U (U = 1.7 eV on Mn), with Löwdin's projections of the states", "program": "our DFT code", "known_error": "In our tests on eleven compounds of Cr to Ni, VASP's U, which acts on other orbitals than our DFT code's, gave the d states 1 to 9 points more of the valence edge, in one made the lowest empty state another band's, and moved the d states' centre up by up to 0.4 eV and the anion's p down by up to 0.6 in the five where those were compared, while another choice of orbitals often changes a share by 10 to 60% of itself."}, "notes": ["Our DFT code projects the states on free atoms' orbitals, made orthogonal by Löwdin's method, and our own script averages over energy, so counts and shares are approximate.", "A shell's centre is the mean energy of the middle 80% of its filled states, over all its element's atoms, and its marks are the means around their 10% and 90% points. Its count includes its share of the bonds, so a formally empty shell has one too.", "What a shell has below the lowest energy that is counted, as in the 2s bands of N, O and F, is left out, so its count can be short.", "Energies are from the Fermi level, and states are counted down to −12 eV. A shell may have gaps between its marks, so its centre is a mean and needn't be a level. Weight in a distant band can pull a mark far out, and the centre too.", "The U lowers the filled states of the shell that it acts on and raises the empty ones, so these figures depend on its size.", "Densities of states are of both spins, and are converged to about 5%, except beside narrow peaks and in dips. Those at the Fermi level are averaged over about 0.1 eV, so beside a steep edge they take in its tail.", "The rest of the states lies in shells that aren't named, such as most elements' outer s, or in no orbital, as between the atoms. Most metals' empty p shells aren't projected on, so their neighbours' counts and shares take in part of that weight.", "The remaining notes are on the crystal's structure and ground state.", "r²SCAN+U can choose the wrong magnetic order, or give one to a crystal that really has none."], "caution": "The crystal's structure or ground state is in some doubt; see the notes after the results.", "structure": {"cell": {"a": 4.399, "b": 4.859, "c": 5.397, "alpha": 89.51, "beta": 88.32, "gamma": 89.4}, "sites": [["Mn", "1a", 0, 0, 0], ["Mn", "1a", 0.0041, 0.4826, 0.6939], ["Mn", "1a", 0.5083, 0.9791, 0.4996], ["Mn", "1a", 0.5191, 0.4758, 0.2227], ["O", "1a", 0.2459, 0.157, 0.746], ["O", "1a", 0.2771, 0.1563, 0.2453], ["O", "1a", 0.2832, 0.6539, 0.47], ["O", "1a", 0.7306, 0.3021, 0.463], ["O", "1a", 0.7495, 0.8093, 0.2463], ["O", "1a", 0.7799, 0.8198, 0.7471], ["O", "1a", 0.7801, 0.3178, 0.9726], ["F", "1a", 0.2562, 0.6684, 0.985]], "relaxed_in": "r²SCAN+U (U = 1.7 eV on Mn)", "starting_structure": "a calculated one from the Materials Project"}, "values": {"filled_shells": {"Mn 3d": {"electrons_per_atom": 4.8, "centre_eV": -4.75, "lower_mark_eV": -7.1, "upper_mark_eV": -1.9}, "O 2p": {"electrons_per_atom": 4.9, "centre_eV": -3.86, "lower_mark_eV": -6.6, "upper_mark_eV": -1.4}, "F 2p": {"electrons_per_atom": 5.6, "centre_eV": -6.11, "lower_mark_eV": -7.8, "upper_mark_eV": -3.6}}, "states_at_the_fermi_level_per_eV_per_atom": 0.031, "mean_states_per_eV_per_atom_in_ranges_from_the_fermi_level": {"−1.5 to 0 eV": 0.33, "−0.3 to 0 eV": 0.096, "0 to 0.3 eV": 0.054, "0 to 1.5 eV": 0.16}, "shares_at_the_fermi_level_percent": {"Mn 3d": 51, "O 2p": 39, "F 2p": 4, "the rest": 7}, "states_at_the_fermi_level_per_eV_per_atom_of_its_element": {"Mn 3d": 0.047, "O 2p": 0.021, "F 2p": 0.015}}, "ground_state": {"method": "r²SCAN+U", "program": "our DFT code", "energy_above_hull_meV_per_atom": 54, "magnetic_order": "ferromagnetic"}, "notes_on_the_results": {"notes": ["Within 1.5 eV of the Fermi level the density of states, per eV and atom and averaged over about 0.1 eV, is highest (0.81) at −1.40 eV. Within 1.5 eV of the Fermi level it is lowest (0.028) at +0.05 eV.", "The remaining notes are on the crystal's structure and ground state.", "The electrons with a U may settle in several states, and this is the lowest that a search found in this cell.", "The crystal comes out as a metal with its U, which suits insulators: a U favours moments, and an order of charges or orbitals that would open a gap can be missed."]}, "run_times": {"this_property": ["Our DFT code, r²SCAN+U single point with density of states (12 atoms, 392 k-points, 2,520-point k-mesh for the density of states, spin-polarised): 2.9 min on 16 vCPUs (AMD EPYC)."]}}